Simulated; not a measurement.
{"formula": "Fe4Ni5Pt", "space_group": "C2/m", "property": "Bader charges", "method": {"name": "r²SCAN, with Bader's analysis of the density", "program": "our DFT code", "known_error": "In our tests on over 100 crystals, our DFT code's and VASP's mean charges of an element differed by 0.01 e in the median, and by about 0.3 e at most, in perchlorates, where our DFT code's match a calculation with all the electrons."}, "notes": ["Sites are numbered by element in the order of the structure's list, and are given only where an element's atoms differ by 0.05 e or more.", "A Bader charge is not an oxidation state: in a salt it's usually smaller, and in an alloy it also counts how the atoms share the space.", "Our own script averages the atoms' charges, and gives any maximum of the density on a bond between two like atoms of a non-metal or metalloid to those atoms.", "Electrons between the atoms, as in an electride, count as an atom's unless the density has a maximum there.", "The values leave out spin–orbit coupling.", "The remaining notes are on the crystal's structure and ground state.", "r²SCAN puts the magnetic metals Cr, Fe and Co too low in energy beside many of their compounds, so one that has been made can seem unstable, most of all where that element is among its competing phases.", "r²SCAN can give a metal moments that are too large, or that the real one lacks, and can choose the wrong order."], "structure": {"cell": {"a": 12.998, "b": 3.577, "c": 5.103, "beta": 101.46}, "sites": [["Fe", "4i", 0.2051, 0, 0.6007], ["Fe", "4i", 0.3954, 0, 0.1856], ["Ni", "2a", 0, 0, 0], ["Ni", "4i", 0.1991, 0, 0.0983], ["Ni", "4i", 0.398, 0, 0.7087], ["Pt", "2c", 0, 0, 0.5]], "relaxed_in": "r²SCAN", "starting_structure": "a calculated one from the Alexandria database"}, "values": {"mean_charges_e": {"Fe": 0.45, "Ni": -0.16, "Pt": -0.99}, "charges_of_unlike_sites_e": {"Fe1": 0.37, "Fe2": 0.54, "Ni1": -0.02, "Ni2": -0.28, "Ni3": -0.12}, "mean_basin_volumes_Å3": {"Fe": 10.5, "Ni": 11.4, "Pt": 17.6}}, "ground_state": {"method": "r²SCAN", "program": "our DFT code", "energy_above_hull_meV_per_atom": 20, "magnetic_order": "ferromagnetic"}, "run_times": {"this_property": ["Our DFT code, r²SCAN single point with Bader charges (10 atoms, 768 k-points, spin-polarised): 99 s on 16 vCPUs (AMD EPYC)."]}}